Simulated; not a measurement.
{"formula": "Sr2Eu2SbAsO", "space_group": "I4mm", "property": "electric field gradients and quadrupole couplings", "method": {"name": "r²SCAN+rVV10", "program": "dft", "known_error": "In our tests on 74 crystals, none a known magnet or with a U, 83 quadrupole couplings lay typically 10% from the measured ones, but small ones can be far off, and in four salts with nearly degenerate d orbitals Fe's Mössbauer splittings were mostly 1.6 to 3 times too large."}, "notes": ["The gradients are for atoms at rest. Vzz is the tensor's principal value of largest size. A coupling is the size of eQVzz/h, for the isotope's tabulated quadrupole moment Q (Stone, IAEA, INDC(NDS)-0833, 2021). A site's number counts its element's sites in the structure's order.", "Spin–orbit coupling is left out, which can move the gradients at and beside Eu and Sb. In our tests it moved some heavy elements' by next to nothing, and Bi's in Bi₂Se₃ by over half.", "We haven't compared a gradient at Eu with measurement, so the known error doesn't cover it.", "The gradients are those of the magnetic state, whose order, uneven filling of the orbitals or slight distortion can give a site a gradient or an asymmetry that the structure's symmetry forbids. Where it makes a site's atoms differ, the largest is given. An NQR line leaves out the hyperfine field of that order, which would split it.", "The remaining notes are on the crystal's structure and ground state.", "r²SCAN can make the volume of a compound of divalent Eu 5% too small."], "caution": "The crystal's structure or ground state is in some doubt; see the notes after the results.", "structure": {"cell": {"a": 4.802, "c": 16.86}, "sites": [["Sr", "2a", 0, 0, 0], ["Sr", "2a", 0, 0, 0.3472], ["Eu", "4b", 0, 0.5, 0.1618], ["Sb", "2a", 0, 0, 0.8022], ["As", "2a", 0, 0, 0.535], ["O", "2a", 0, 0, 0.1507]], "relaxed_in": "r²SCAN+rVV10", "starting_structure": "a calculated one from the Open Quantum Materials Database"}, "values": {"sites": {"Sr1": {"Vzz_1e21_V_per_m2": -6.56, "asymmetry": 0.0, "isotope": "87Sr", "quadrupole_coupling_size_MHz": 48.4, "highest_NQR_line_MHz": 8.06}, "Sr2": {"Vzz_1e21_V_per_m2": 1.35, "asymmetry": 0.0, "isotope": "87Sr", "quadrupole_coupling_size_MHz": 9.97, "highest_NQR_line_MHz": 1.66}, "Eu": {"Vzz_1e21_V_per_m2": -25.4, "asymmetry": 0.16, "isotope": "151Eu", "quadrupole_coupling_size_MHz": 555, "highest_NQR_line_MHz": 166}, "Sb": {"Vzz_1e21_V_per_m2": -3.5, "asymmetry": 0.0, "isotope": "121Sb", "quadrupole_coupling_size_MHz": 46.0, "highest_NQR_line_MHz": 13.8}, "As": {"Vzz_1e21_V_per_m2": -2.79, "asymmetry": 0.0, "Vzz_axis": "along c (towards a neighbouring Sr)", "isotope": "75As", "quadrupole_coupling_size_MHz": 21.0, "highest_NQR_line_MHz": 10.5}, "O": {"Vzz_1e21_V_per_m2": 3.09, "asymmetry": 0.0, "isotope": "17O", "quadrupole_coupling_size_MHz": 1.91, "highest_NQR_line_MHz": 0.573}}}, "ground_state": {"method": "r²SCAN+rVV10", "program": "dft", "energy_above_hull_meV_per_atom": 3, "magnetic_order": "ferromagnetic", "kind_of_order_is_decided_in_this_method": false}, "notes_on_the_results": {"notes": ["By Löwdin's projections, As's p orbital along the axis of Vzz holds 1.35 electrons, and the two across it 1.33 each on average. These counts move charge from anions to cations, so they compare only between sites with like neighbours, and to about 0.03 electron. In our tests an imbalance of under 0.2 electron followed the gradient poorly.", "At Sr1, Sr2, Eu, Sb and O, a coarser mesh of k-points may change the gradient by up to a quarter, or by 0.04 × 10²¹ V/m² where it is small.", "The remaining notes are on the crystal's structure and ground state.", "The magnetic order is undecided, since the lowest states are too close to rank with confidence.", "r²SCAN puts europium's filled 4f states too high, which often closes a gap, and then makes its magnetic order unreliable. In that functional the crystal's electrons nearly fill whole bands, so the real one may well be a semiconductor.", "Spin–orbit coupling takes the ground state's density of states at the Fermi level from 0.07 to 0.47 per eV per atom.", "r²SCAN+rVV10 can choose the wrong magnetic order in a metal."]}, "run_times": {"this_property": ["r²SCAN+rVV10 single point with electric field gradients, 2 runs (7 atoms, spin-polarised): 39 s (1,125 k-points) and 50 s (2,304 k-points) on 16 vCPUs (AMD EPYC).", "r²SCAN+rVV10 single point (7 atoms, 512 k-points, spin-polarised): 52 s on 16 vCPUs (Intel Xeon).", "Together these used 38 vCPU-minutes."]}}